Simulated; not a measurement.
{"formula": "Co5GaB2", "space_group": "Immm", "property": "relaxed structure and formation energy", "method": {"name": "r²SCAN", "program": "dft", "known_error": "On magnetic metals in our tests, it missed measured formation enthalpies by 0.08 eV per atom and volumes by 2% on average. Its competing phases and elements may have used one too. Put on one zero, their energies agreed within 0.13 meV per atom in nine of ten, but about one magnetic run in fifty ended in another state."}, "notes": ["A learned potential took the relaxation's first steps, and DFT finished it. No distortion of lower symmetry was looked for, except any that an order of spins or orbitals brings, so the crystal may be unstable against one.", "The hull is built from a list of measured and predicted phases of these elements, in the same method. Most of those were relaxed by a learned potential and then loosely by DFT, which in a few left the potential's cell as it was.", "In our tests the cohesive energies of 22 transition metals missed by 0.4 eV per atom on average, and a compound carries its elements' errors in proportion.", "The states at the Fermi level are averaged over about 0.1 eV.", "A label such as Co1 counts that element's sites, in the structure's order.", "Our list of phases has no other structure of this formula, so none was compared.", "r²SCAN puts the magnetic metals Cr, Fe and Co too low in energy beside many of their compounds, so one that has been made can seem unstable, most of all where that element is among its competing phases. In our tests, the formation energies of CoSb, Co₂P, Zr₂Co, HfCo₂, FeGe, FeSi and Cr₃Si lay about 0.1 to 0.2 eV per atom above measured ones, but those of Pt's alloys with Cr or Fe (CrPt₃, FePt, FePt₃ and Fe₃Pt) lay about as far below.", "r²SCAN can give a metal moments that are too large, or that the real one lacks, and can choose the wrong order."], "values": {"formation_energy_eV_per_atom": -0.114, "energy_above_hull_meV_per_atom": 76, "cohesive_energy_eV_per_atom": 4.97, "band_gap_eV": 0.0, "states_at_fermi_level_per_eV_per_atom": 0.44, "unenhanced_sommerfeld_coefficient_mJ_per_K2_per_mol_of_atoms": 1.05, "density_g_per_cm3": 8.13, "volume_Å3_per_atom": 9.86, "magnetic_order": "ferromagnetic", "kind_of_order_is_decided_in_this_method": true, "net_moment_μB_per_formula_unit": 6.03, "dimensions_of_bonding": 3, "is_polar": false, "nearest_neighbours_Å": {"Co–B": 2.03, "Co–Ga": 2.48}, "neighbours": {"Co1": "2 B at 2.14 Å (180° apart), 10 Co (8 at 2.47 and 2 at 2.80 Å) and 2 Ga at 2.74 Å", "Co2": "3 B (1 at 2.03 and 2 at 2.05 Å), 8 Co at 2.47 to 2.80 Å and 2 Ga at 2.48 Å", "Ga": "10 Co (8 at 2.48 and 2 at 2.74 Å) and 2 Ga at 2.80 Å [distorted cuboctahedron]", "B": "7 Co (2 at 2.03, 4 at 2.05 and 1 at 2.14 Å)"}, "lowest_mixture_of_other_formulas": [{"formula": "CoB", "space_group": "Pnma", "share_of_atoms": 0.5, "formation_energy_eV_per_atom": -0.287, "structure_is_from": "the Materials Project"}, {"formula": "CoGa", "space_group": "Pm-3m", "share_of_atoms": 0.25, "formation_energy_eV_per_atom": -0.189, "structure_is_from": "the Materials Project"}, {"formula": "Co", "share_of_atoms": 0.25}], "energy_above_that_mixture_meV_per_atom": 76}, "structure": {"cell": {"a": 2.799, "b": 5.481, "c": 10.281}, "sites": [["Co", "2a", 0, 0, 0], ["Co", "8l", 0, 0.252, 0.3529], ["Ga", "2d", 0.5, 0, 0.5], ["B", "4i", 0, 0, 0.2082]], "relaxed_in": "r²SCAN", "before_relaxation": {"source": "a calculated one from the Alexandria database", "space_group": "Immm", "cell": {"a": 2.734, "b": 5.249, "c": 11.049}, "sites": [["Co", "2a", 0, 0, 0], ["Co", "8l", 0, 0.2487, 0.3484], ["Ga", "2d", 0.5, 0, 0.5], ["B", "4i", 0, 0, 0.2058]]}}, "notes_on_the_results": {"notes": ["The formation energy is relative to ferromagnetic fcc Co (lower in r²SCAN than its usual form), α-Ga and α-rhombohedral B."]}, "run_times": {"relaxation_and_ground_state": ["The learned potential PET-OMat, first guess at the structure, which DFT may not use (8 atoms): 8 s on 4 vCPUs (AMD EPYC).", "r²SCAN single point, 12 runs: from 7 s (8 atoms, 128 k-points, spin-polarised) to 1.7 min (16 atoms, 200 k-points, spin-polarised, light settings) on 4 vCPUs, summing to 5.5 min.", "r²SCAN single point, 8 runs (spin-polarised): from 8 s (16 atoms, 240 k-points, light settings) to 23 s (16 atoms, 540 k-points) on 16 vCPUs, summing to 1.7 min.", "r²SCAN relaxation, 2 runs (spin-polarised, 7 steps): 24 s (8 atoms, 540 k-points) and 56 s (16 atoms, 240 k-points) on 4 vCPUs (AMD EPYC 9R45).", "r²SCAN relaxation, 2 runs (16 atoms, spin-polarised): 19 s (252 k-points, 6 steps) and 39 s (240 k-points, 9 steps) on 16 vCPUs (AMD EPYC).", "r²SCAN relaxation (16 atoms, 540 k-points, spin-polarised, 5 steps): 4 s on one H100 GPU.", "r²SCAN single point, 3 runs (spin-polarised, light settings): from 96 s (8 atoms, 400 k-points) to 8.9 min (16 atoms, 200 k-points) on 4 vCPUs, summing to 16 min.", "r²SCAN single point (8 atoms, 400 k-points, spin-polarised, light settings): 96 s on 16 vCPUs (Intel Xeon).", "r²SCAN single point with band energies (8 atoms, 1,080 k-points, bands at 478 k-points, spin-polarised): 38 s on 4 vCPUs (Intel Xeon 6975P-C).", "Together these used 2.7 vCPU-hours and 4 s of an H100."]}}